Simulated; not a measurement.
{"formula": "Y4N2Te2S", "space_group": "C2/m", "property": "lattice thermal conductivity", "of": {"temperature_K": 300}, "method": {"name": "the phonons' Boltzmann equation with three-phonon, four-phonon and isotope scattering, and wave-like tunnelling between branches, on forces from r²SCAN", "program": "The DFT code, phono3py 4.13 and FourPhonon 1.3, with our own scripts for the force constants", "known_error": "In our test of r²SCAN near 300 K on 44 crystals that are bonded in three dimensions, it lay typically 13% above single crystals' measured values and 50% above polycrystals', and one in ten was off by a factor of 2."}, "notes": ["The crystal is taken as perfectly ordered, and any mixing of its elements on one kind of site, as in a solid solution, would usually lower the conductivity, and greatly if their masses differ widely.", "The conductivity is a mean over directions, for the perfect lattice as it is at 0 K, whether or not that survives to this temperature.", "The force constants were fitted to the forces in 158 randomly displaced supercells, with Born charges found by perturbation theory with r²SCAN.", "The strongest bonds set the cubic forces' share, which says little of a loosely held atom.", "The carriers' medians are weighted by the heat that each mode carries, and that of the free path needn't be the product of the other two. These medians follow whichever modes still carry the heat, so more scattering can raise them.", "Branches are counted from the lowest at each wavevector.", "The phonons' mesh has 1,050 wavevectors, and a listed mode's share of the heat is that of all its equivalent wavevectors together. The modes nearest Γ also stand for the longer waves that the mesh misses, so their shares, and those of the lowest frequencies, depend on the mesh.", "Tunnelling between branches is in the conductivity, and is left out of the shares of the heat and of the medians.", "An element's sites are numbered in the order in which the structure lists them.", "Wavevectors q are in the reciprocal axes of the conventional cell.", "The values leave out spin–orbit coupling."], "caution": "The crystal's structure or ground state is in some doubt; see the notes after the results.", "structure": {"cell": {"a": 13.88, "b": 4.023, "c": 10.491, "beta": 131.75}, "sites": [["Y", "4i", 0.2406, 0, 0.3623], ["Y", "4i", 0.4493, 0, 0.1405], ["N", "4i", 0.3482, 0, 0.6412], ["Te", "4i", 0.1548, 0, 0.7596], ["S", "2a", 0, 0, 0]], "relaxed_in": "r²SCAN", "starting_structure": "a calculated one, made by putting other elements into a structure from the Materials Project or the Crystallography Open Database and relaxing it with the learned potential PET-OMat"}, "values": {"conductivity_W_per_m_K": 4.4, "conductivity_by_axis_W_per_m_K": {"a": 4.4, "b": 5.4, "c": 3.9}, "principal_conductivities_W_per_m_K": [3.3, 4.4, 5.4], "isotopically_pure_conductivity_W_per_m_K": 4.4, "conductivity_in_100_nm_grains_W_per_m_K": 3.1, "conductivity_by_axis_within_one_100_nm_grain_W_per_m_K": {"a": 2.9, "b": 4.2, "c": 2.5}, "frequency_below_which_heat_is_carried_in_100_nm_grains_cm-1": {"50%": 73, "90%": 185}, "percent_of_heat_by_the_lowest_three_branches_in_100_nm_grains": 50, "lattice_thermal_diffusivity_mm2_per_s": 2.9, "isochoric_heat_capacity_MJ_per_m3_K": 1.51, "heat_carriers": {"median_free_path_nm": 25, "median_speed_km_per_s": 2.3, "median_lifetime_ps": 11, "percent_of_heat_capacity_that_carries_half_the_heat": 2.1}, "frequency_below_which_heat_is_carried_cm-1": {"50%": 56, "90%": 151}, "percent_of_heat_by_frequency_cm-1": {"0 to 50": 44, "50 to 100": 33, "100 to 150": 13, "150 to 200": 4, "200 to 250": 1, "250 to 300": 0, "over 300": 5}, "percent_of_heat_by_branch": {"1": 22, "2": 20, "3": 20, "4": 6, "5": 3, "6": 4, "7 to 27": 25}, "modes_that_carry_the_most_heat": [{"branch": 3, "at": "q = (1/5, 0, −2/35)", "equivalent_wavevectors": 2, "frequency_cm-1": 22, "speed_km_per_s": 4.7, "lifetime_ps": 92, "percent_of_heat": 2.8}, {"branch": 3, "at": "q = (0, 1/15, 0)", "equivalent_wavevectors": 2, "frequency_cm-1": 29, "speed_km_per_s": 5.1, "lifetime_ps": 41, "percent_of_heat": 1.7}, {"branch": 3, "at": "q = (1/5, 0, −1/5)", "equivalent_wavevectors": 2, "frequency_cm-1": 31, "speed_km_per_s": 4.7, "lifetime_ps": 43, "percent_of_heat": 1.6}, {"branch": 2, "at": "q = (1/5, 1/15, −1/5)", "equivalent_wavevectors": 4, "frequency_cm-1": 23, "speed_km_per_s": 2.6, "lifetime_ps": 80, "percent_of_heat": 1.4}, {"branch": 1, "at": "q = (0, 1/15, 0)", "equivalent_wavevectors": 2, "frequency_cm-1": 15, "speed_km_per_s": 2.6, "lifetime_ps": 130, "percent_of_heat": 1.4}, {"branch": 1, "at": "q = (1/5, 0, −2/35)", "equivalent_wavevectors": 2, "frequency_cm-1": 13, "speed_km_per_s": 3.5, "lifetime_ps": 84, "percent_of_heat": 1.4}, {"branch": 3, "at": "q = (0, 1/15, 1/7)", "equivalent_wavevectors": 4, "frequency_cm-1": 39, "speed_km_per_s": 4.3, "lifetime_ps": 22, "percent_of_heat": 1.1}, {"branch": 3, "at": "q = (1/5, 1/15, −2/35)", "equivalent_wavevectors": 4, "frequency_cm-1": 38, "speed_km_per_s": 5.1, "lifetime_ps": 16, "percent_of_heat": 1.1}], "heat_capacity_weighted_anharmonic_linewidth_percent_of_frequency": 1.4, "cubic_forces_at_classical_thermal_displacements_percent_of_harmonic": 15, "four_phonon_percent_of_heat_carrying_phonons_scattering": 5, "tunnelling_percent_of_conductivity": 3}, "ground_state": {"method": "r²SCAN", "program": "dft", "energy_above_hull_meV_per_atom": 2, "magnetic_order": "none"}, "notes_on_the_results": {"notes": ["The direction of the lowest principal value lies 5° from the normal to a and b.", "The conductivity would be 6% higher without four-phonon scattering, and 1% lower in the relaxation-time approximation.", "Our own correction for the longest sound waves, which phono3py's mesh samples poorly, gives 9% of the conductivity.", "The grains' walls are taken to scatter every phonon. The conductivity in grains includes 0.12 W/(m K) of tunnelling, which was calculated again with the walls' scattering added to the modes' widths. The values by axis within one grain include tunnelling.", "By the fitted force constants, the lowest optical mode at Γ is 70 cm⁻¹, with 59% of its kinetic energy on Te and 36% on Y (26% on Y1 and 10% on Y2); and the lowest mode of the waves that double the cell, at q = (0, 0, 1/2), is 35 cm⁻¹, moving the atoms mostly along a, with 50% of its kinetic energy on Y (32% on Y2 and 17% on Y1) and 41% on Te. Under 40 cm⁻¹ the fit can be off by tens of cm⁻¹, and can hide a weak instability. A mode can be low because its atoms are heavy, so these shares needn't show which atom is held most loosely.", "A separate calculation of its harmonic spectrum, by frozen waves, found no imaginary mode at its own wavevectors.", "The remaining notes are on the crystal's structure and ground state.", "Without spin–orbit coupling, a narrow gap in r²SCAN of a compound of Sb, Te, Hg or Tl can be too wide as well as too narrow."]}, "run_times": {"this_property": ["Drawing of randomly displaced supercells: 2 s on 4 vCPUs (AMD EPYC).", "r²SCAN single point, 74 runs: from 7 s (45 atoms, 6 k-points) to 21 s (45 atoms, 12 k-points) on 16 vCPUs, summing to 15 min.", "r²SCAN single point, 88 runs: from 14 s (27 atoms, 2×2×2 k-mesh) to 29 s (36 atoms, 2×2×2 k-mesh) on 4 vCPUs (AMD EPYC), summing to 33 min.", "r²SCAN DFPT permittivity and Born charges with their ground state (9 atoms, 120 k-points, further k-points of its own for the field's response): 52 s on 16 vCPUs (AMD EPYC).", "phono3py and FourPhonon, phonon Boltzmann transport with three-phonon scattering and randomly sampled four-phonon processes, after a fit of force constants to given forces (9 atoms, 1,050 three-phonon q-points): 5.0 min on 16 vCPUs (AMD EPYC).", "Together these used 7.8 vCPU-hours."]}}